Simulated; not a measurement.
{"formula": "C13H10O3", "space_group": "P-1", "property": "effective masses", "method": {"name": "r²SCAN+rVV10 without spin–orbit coupling or phonons, as the bare bands' conductivity masses, averaged over each edge's carriers at 300 K", "program": "The DFT code and BoltzTraP2 26.3.1"}, "notes": ["A carrier's mass is the harmonic mean over directions.", "The distance to the next band is the least at one k-point, among the states within 0.1 eV of the edge.", "Values are capped at 50 mₑ. A heavier mass is only rough, and the interpolation's noise can make it far too light.", "Coordinates of k are in the reciprocal axes of the conventional cell.", "The remaining notes are on the crystal's structure and ground state.", "In a crystal of molecules, the gap in r²SCAN+rVV10 was typically 35 to 45% narrower than by G₀W₀ in our tests."], "values": {"electron_mass_mₑ": 10, "electron_masses_by_direction_mₑ": {"at 14° from the normal to the ab plane": 4.7, "at 18° from [1−10]": 17, "at 14° from [110]": 34}, "electron_density_of_states_mass_mₑ": 11, "effective_density_of_conduction_states_at_300_K_per_cm3": 9.5e+20, "conduction_bottom_at": "near k = (0.26, 0.47, 0.42)", "distance_to_the_next_conduction_band_eV": 0.01, "hole_mass_mₑ": 8.2, "hole_masses_by_direction_mₑ": {"at 4° from [01−1]": 3.0, "at 15° from [1−1−1]": 47, "at 21° from [110]": "over 50"}, "hole_density_of_states_mass_mₑ": 12, "effective_density_of_valence_states_at_300_K_per_cm3": 9.9e+20, "valence_top_at": "zone-boundary point k = (0.5, 0.5, 0.5)", "distance_to_the_next_valence_band_eV": 0.02}, "structure": {"cell": {"a": 7.218, "b": 7.439, "c": 9.331, "alpha": 75.53, "beta": 78.72, "gamma": 80.23}, "sites": [["C", "2i", 0.018, 0.1898, 0.056], ["C", "2i", 0.0472, 0.6837, 0.0733], ["C", "2i", 0.0563, 0.4238, 0.3436], ["C", "2i", 0.0761, 0.9173, 0.8101], ["C", "2i", 0.1194, 0.3749, 0.8341], ["C", "2i", 0.1201, 0.5032, 0.6992], ["C", "2i", 0.214, 0.1832, 0.0322], ["C", "2i", 0.2227, 0.6098, 0.1192], ["C", "2i", 0.227, 0.4788, 0.2552], ["C", "2i", 0.2365, 0.9854, 0.2671], ["C", "2i", 0.3275, 0.8745, 0.3957], ["C", "2i", 0.3299, 0.08, 0.1364], ["C", "2i", 0.4125, 0.3955, 0.3084], ["H", "2i", 0.0625, 0.3203, 0.4483], ["H", "2i", 0.2512, 0.5472, 0.6321], ["H", "2i", 0.2729, 0.9306, 0.496], ["H", "2i", 0.2928, 0.7314, 0.4216], ["H", "2i", 0.3542, 0.6517, 0.0499], ["H", "2i", 0.4094, 0.2499, 0.3686], ["H", "2i", 0.4436, 0.4716, 0.3856], ["H", "2i", 0.4824, 0.0794, 0.121], ["H", "2i", 0.4814, 0.8739, 0.3687], ["H", "2i", 0.4688, 0.5995, 0.7841], ["O", "2i", 0.0452, 0.985, 0.2925], ["O", "2i", 0.2442, 0.9353, 0.7731], ["O", "2i", 0.2789, 0.2923, 0.8986]], "relaxed_in": "r²SCAN+rVV10", "starting_structure": "a measured one from the Crystallography Open Database"}, "ground_state": {"method": "r²SCAN+rVV10", "program": "dft", "energy_above_hull_meV_per_atom": 202, "magnetic_order": "none"}, "notes_on_the_results": {"notes": ["The conduction band comes within 0.02 eV of its bottom at the zone-boundary point k = (0.5, 0.5, 0.5) too.", "Holes, whose edge lies at the zone-boundary point k = (0.5, 0.5, 0.5): 3.03 mₑ at 4° from [01−1], 47.0 at 15° from [1−1−1] and 80 at 21° from [110], with a harmonic mean of 8.25. Their density-of-states mass, with all bands and valleys, is 11.6 mₑ. At the edge's own wavevector, the next band lies 0.33 eV lower. Among the states within 0.1 eV of the edge, that vertical distance falls to about 0.02 eV."], "on_the_method": {"known_error": "We have no test on crystals of molecules or on bands as narrow as its electrons' and holes', whose masses depend strongly on the functional, and whose real carriers often hop as small polarons."}}, "run_times": {"this_property": ["r²SCAN+rVV10 single point with band energies, 6 runs (52 atoms, 24 k-points): from 12 s (bands at 62 k-points) to 42 s (bands at 320 k-points) on 16 vCPUs, summing to 2.5 min.", "BoltzTraP2, band interpolation and Boltzmann transport (52 atoms, 4 bands, 597 irreducible k-points): 5 s on 4 vCPUs (AMD EPYC).", "Together these used 40 vCPU-minutes."]}}